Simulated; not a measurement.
{"material": "amorphous Ta₇₁Hf₁₇Zr₁₂ oxide", "nominal_atomic_percent": {"Hf": 5.07, "O": 70.19, "Ta": 21.16, "Zr": 3.58}, "how_its_cells_were_made": "The learned potential PET-MAD-S 1.6 cooled 6 melts of about 100 atoms (starting temperature 4300 to 4500 K) at 95 to 99 K/ps, with its pressure corrected to DFT's, to 45% of their starting temperature, and then to 300 K in a few ps. VASP, in r²SCAN+rVV10 without spin, then relaxed each glass's atoms and volume at 0 K. Springs kept the hot anions from pairing. So fast a quench leaves more disorder than a real glass has, and the composition may really crystallise or unmix.", "cell": "Number 2 of 6. One cell's values scatter about the glass's.", "atoms_in_the_cell": {"Hf": 5, "O": 71, "Ta": 22, "Zr": 3}, "structure": {"method": "A learned potential's quench, last relaxed in r²SCAN+rVV10 by our DFT code.", "cubic_cell_side_angstrom": 10.922, "positions_angstrom": {"Hf": [[10.14, 2.33, 7.85], [6.99, 9.51, 9.63], [1.36, 0.07, 6.48], [6.19, 1.99, 7.59], [3.67, 5.15, 7.29]], "O": [[1.84, 10.83, 1.06], [4.85, 6.43, 0.06], [5.24, 7.66, 3.81], [5.45, 5.38, 8.56], [2.76, 10.15, 7.66], [8.0, 6.22, 9.09], [9.79, 3.3, 5.95], [9.03, 6.66, 2.26], [10.46, 1.09, 1.46], [5.93, 8.08, 8.47], [0.93, 2.14, 6.78], [7.95, 2.84, 3.57], [5.37, 9.03, 1.11], [8.32, 2.38, 0.91], [3.81, 10.71, 2.51], [7.17, 4.84, 0.31], [4.0, 3.86, 0.76], [8.95, 10.03, 5.85], [5.06, 6.31, 6.34], [6.54, 5.0, 4.45], [1.12, 5.99, 2.33], [0.49, 5.11, 4.95], [2.62, 6.63, 5.9], [8.3, 8.65, 3.76], [10.73, 7.58, 4.4], [3.47, 3.86, 9.05], [7.16, 2.2, 5.8], [2.59, 8.71, 9.92], [4.07, 1.31, 0.05], [2.1, 5.81, 0.01], [7.17, 7.61, 5.99], [10.02, 1.81, 9.92], [8.68, 10.66, 9.58], [6.75, 0.28, 10.86], [2.72, 8.97, 4.43], [9.84, 5.83, 10.81], [3.4, 7.02, 8.4], [6.29, 2.64, 9.59], [6.48, 10.57, 4.95], [8.91, 5.57, 4.56], [7.52, 4.79, 6.97], [10.62, 0.23, 7.73], [4.89, 10.04, 9.76], [2.68, 3.86, 5.98], [3.81, 5.77, 2.51], [2.11, 3.65, 3.43], [0.48, 8.85, 7.12], [6.62, 6.74, 1.95], [4.54, 1.1, 6.76], [0.36, 10.43, 4.93], [6.68, 10.75, 7.73], [10.83, 7.66, 9.38], [10.29, 4.1, 8.67], [1.58, 3.15, 0.71], [0.09, 9.98, 10.14], [8.19, 2.03, 8.19], [6.22, 0.76, 2.27], [1.7, 1.5, 9.52], [5.12, 2.19, 4.11], [10.91, 2.11, 3.88], [9.76, 6.54, 7.06], [7.83, 8.17, 10.85], [1.17, 5.91, 8.1], [2.92, 8.21, 1.79], [10.09, 4.15, 2.49], [5.0, 3.53, 6.8], [2.38, 1.35, 5.08], [8.77, 0.49, 3.45], [0.2, 9.46, 2.58], [4.68, 8.96, 6.52], [8.39, 8.78, 8.09]], "Ta": [[0.86, 3.2, 5.1], [1.83, 7.01, 9.61], [9.94, 5.88, 8.83], [6.69, 6.46, 7.59], [9.79, 9.81, 3.91], [6.81, 1.23, 3.97], [7.92, 4.06, 5.29], [10.48, 5.96, 3.33], [2.91, 2.68, 10.4], [7.28, 9.55, 6.36], [8.17, 6.43, 0.5], [3.93, 2.35, 5.55], [5.02, 10.88, 1.03], [4.02, 7.81, 5.25], [4.75, 7.25, 1.69], [2.41, 4.63, 1.89], [10.14, 9.46, 8.53], [8.05, 1.57, 10.17], [9.54, 2.37, 2.49], [3.94, 9.0, 8.53], [0.56, 0.68, 10.87], [2.19, 9.65, 2.61]], "Zr": [[7.33, 6.85, 3.85], [5.45, 4.51, 10.38], [0.57, 7.0, 6.19]]}}, "density": {"method": "The volume that VASP's r²SCAN+rVV10 gave after the learned potential's quench.", "known_error": "It was 4% from the measured density (root mean square) in 45 oxide glasses and dense films.", "g_per_cm3": 8.01}, "thermal_conductivity": {"method": "Calculated by the harmonic theory of Allen and Feldman, in r²SCAN+rVV10 without spin, by our plane-wave PAW DFT code. That relaxed the cell's atoms again at its volume, to 0.003 eV/Å, and found its force constants by perturbation theory, at 500 eV and Γ. They were interpolated to 4×4×4 wavevectors, with the long-ranged forces of the Born charges. A mode's diffusivity sums its couplings to the others by the heat flux, and we gave that sum's delta function a Gaussian's standard deviation of 1.1 meV, which is four spacings of the lower half of the modes. The modes have Bose–Einstein statistics, and the structure is frozen at every temperature. Anharmonicity, the long free paths of sound waves, any electrons' heat and a film's interfaces are left out.", "known_error": "It usually reads low, and it failed its check on films. For about 55 bulk oxide glasses at room temperature, it gave a median 0.8 of the measured value, and 0.65 to 1.1 for eight in ten. About a quarter of those were measured as diffusivities, which we multiplied by our own heat capacities. For 19 oxide and nitride films the median was 0.8 too, but that range was 0.5 to 1.6, and it predicted the changes between one laboratory's films no better than assuming none. In–Zn and In–Ga–Zn oxides read 0.45 to 0.75, and no oxide of Hf or Zr could be checked. Other temperatures are nearly unchecked, and the cold values can be much lower still, as Si₃N₄'s was at 100 K.", "at_300_k_w_per_m_k": 0.741, "along_x_y_and_z_at_300_k_w_per_m_k": [0.773, 0.716, 0.736], "by_temperature_w_per_m_k": {"100 K": 0.368, "150 K": 0.504, "200 K": 0.607, "250 K": 0.684, "300 K": 0.741, "400 K": 0.817, "500 K": 0.861, "600 K": 0.888}}, "dielectric_response": {"method": "Perturbation theory in r²SCAN+rVV10 by our DFT code, on a shifted 2×2×2 mesh, with the ions' part from the harmonic modes at Γ. One soft mode can dominate that part in a cell.", "known_error": "These weren't themselves checked against measurements. In 356 oxide cells both constants were a median 2% above those of a method in VASP, whose static constant erred by about 25% against measured oxides. That one was 1.6 to 1.8 times too high for five of nine films with much La or Zr, and only 0.4 to 0.6 of the four highest measured constants, those of Nb₂O₅, SrTa₂O₆, LaLuO₃ and a bismuth borate.", "electronic_dielectric_constant": 4.55, "static_dielectric_constant": 22.6, "mean_born_charges_e": {"Hf": 5.29, "O": -2.53, "Ta": 6.22, "Zr": 5.41}}, "run_times": ["r²SCAN+rVV10 relaxation, perturbation theory with a field and Allen–Feldman sums in our DFT code (101 atoms): 589 s on 16 vCPUs (AMD EPYC)."]}